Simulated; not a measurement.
{"formula": "Ca2ScOsO6", "space_group": "P2_1/c", "property": "band gap", "method": {"name": "HSE06, without phonons or spin–orbit coupling", "program": "dft", "known_error": "In our one test on a magnet of a 4d or 5d metal HSE06's gap was about 2 eV wider than the measured one, and in 44 magnetic insulators of 3d metals it missed by 0.7 eV on average."}, "notes": ["Spin–orbit coupling, which is left out, may change this gap.", "Coordinates of k are in the reciprocal axes of the conventional cell.", "The remaining notes are on the crystal's structure and ground state.", "The magnetic orders were compared without spin–orbit coupling, which is strong on Os, and can change which is lowest.", "r²SCAN can choose the wrong magnetic order, or give one to a crystal that really has none."], "structure": {"cell": {"a": 5.449, "b": 5.615, "c": 9.495, "beta": 124.85}, "sites": [["Ca", "4e", 0.2627, 0.0529, 0.7497], ["Sc", "2a", 0, 0, 0], ["Os", "2d", 0.5, 0, 0.5], ["O", "4e", 0.1652, 0.0299, 0.2581], ["O", "4e", 0.2573, 0.6963, 0.0476], ["O", "4e", 0.3579, 0.2118, 0.0501]], "relaxed_in": "r²SCAN", "starting_structure": "a calculated one from the Materials Project"}, "values": {"band_gap_eV": 2.11, "gap_type": "indirect", "valence_top_at": "zone-boundary point k = (0.5, 0.5, 0)", "conduction_bottom_at": "zone-boundary point k = (0, 0, 0.5)", "least_direct_gap_eV": 2.38, "least_direct_gap_at": "zone-boundary point k = (0, 0, 0.5)", "band_gap_with_spin_orbit_eV": null}, "ground_state": {"method": "r²SCAN", "program": "dft", "energy_above_hull_meV_per_atom": 0, "band_gap_eV": 0.89, "band_gap_with_spin_orbit_eV": 0.77, "magnetic_order": "antiferromagnetic"}, "notes_on_the_results": {"notes": ["HSE06 with spin–orbit coupling isn't set up here for magnets. The change that the coupling makes in r²SCAN would leave a gap of 1.99 eV, but what it does to this partly filled shell there needn't hold in HSE06."]}, "run_times": {"this_property": ["HSE06 single point with band energies (20 atoms, 36 k-points, bands at 8 k-points, spin-polarised): 73 s on 16 vCPUs (AMD EPYC)."]}}